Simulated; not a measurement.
{"formula": "AlAs", "space_group": "F-43m", "property": "core-level shift in X-ray photoemission", "of": {"line": "Al 2p", "reference": "aluminium, in space group 225"}, "method": {"name": "r²SCAN without spin–orbit coupling, with a core electron taken out of one atom in a supercell of 32 atoms, and the valence electrons relaxed (ΔSCF). Our own script subtracts the reference crystal's result", "program": "VASP 6.6.1, with our DFT code and pydefect 0.10.1 for a charged supercell's images", "known_error": "In our tests on 31 lines of mostly covalent crystals with a gap and no oxygen or halogen, it missed the measured shifts by 0.3 eV on average, usually too high, and by about 0.9 in diamond, AlN and ZnS, while in ionic oxides most shifts were about 1 eV too high."}, "notes": ["The hole leaves the supercell charged. The screening part includes a correction of +0.28 eV for its periodic images, with the electrons' permittivity of 8.2 that our DFT code gives in r²SCAN.", "Counted from the valence band's top, as the known error's measurements of such crystals are too, a shift tells as much of that top as of the atom's charge. Counted from the Fermi level, as most spectra are, the line would lie higher by up to that top's real distance from the conduction band. The top is r²SCAN's, whose error differs between kinds of state, so a small shift between two crystals with unlike tops may be the functional's.", "A positive shift is a higher binding energy than the reference's. The initial-state part is from the level's depth in the ground state, and the screening part is positive where the hole is screened less well than in the reference. Satellites, vibrations and surfaces are left out.", "The level's depth is from the crystal's own cell, and the screening part from two runs of the supercell with the same settings, with the hole and without. There the hole's atom is a species of its own, and the others may have softer PAW files.", "The reference was calculated at its measured structure.", "The remaining notes are on the crystal's structure and ground state.", "The gap in r²SCAN is typically 20 to 30% too narrow, by our tests."], "structure": {"cell": {"a": 5.678}, "sites": [["Al", "4a", 0, 0, 0], ["As", "4c", 0.25, 0.25, 0.25]], "relaxed_in": "r²SCAN", "starting_structure": "a measured one from the Crystallography Open Database"}, "values": {"binding_energy_from_the_valence_band_top_eV": 72.66, "binding_energy_shift_eV": -0.04, "initial_state_part_eV": -0.69, "screening_part_eV": 0.65, "counted_from": "the valence band's top", "reference_counted_from": "the Fermi level"}, "ground_state": {"method": "r²SCAN", "program": "our DFT code", "energy_above_hull_meV_per_atom": 0, "magnetic_order": "none"}, "run_times": {"this_property": ["Our DFT code, r²SCAN DFPT permittivity and Born charges with their ground state (2 atoms, 7×7×7 k-mesh, 7×7×7 k-mesh for the density and further k-points of its own for the field's response): 6 s on 4 vCPUs (AMD EPYC).", "pydefect, image-charge correction: 2 s on 4 vCPUs (AMD EPYC).", "Its runs, timed or not, include those on its reference."]}}